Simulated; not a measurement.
{"title": "Pd dissolved in ε-TaN", "series": ["Guests in ε-TaN, between the sites", "Guests in ε-TaN, on the N site", "Guests in ε-TaN, on the Ta site", "Pd in conducting nitrides, between the sites", "Pd in conducting nitrides, on a metal's site", "Pd in conducting nitrides, on a non-metal's site"], "method": "Plane-wave PAW DFT in our DFT code, in a neutral periodic cell of the ideal crystal, of fixed size, at 0 K, with no zero-point energy or spin–orbit coupling. The learned potential PET-OMat-S 1.0 proposed starting structures, and gives none of the values. r²SCAN relaxed them with quicker settings: a 2×2×2 k-mesh, a smearing of 0.2 eV, coarser grids, larger cores for a host's late metals, and plane waves that fade out around 390 eV. r²SCAN's energies are single points at those structures, on a 5×4×4 mesh (interpolated from a coarser one) with that cutoff at 510 eV and a search for lower electronic and magnetic states, and are extrapolated from a smearing of 0.1 eV to none. PBEsol, RPBE and optB86b-vdW gave single points on the coarse mesh, with spin only where r²SCAN has moments and with those structures stretched to each one's own lattice, and take r²SCAN's correction for the mesh. Tantalum has 13 valence electrons.", "definitions": "A solution energy is that of putting one guest atom in the crystal, and is positive where that costs energy. The guest comes from face-centred cubic Pd. A removed host atom goes to a reservoir at either of two limits. Each is where the host meets that pure element (body-centred cubic Ta; N₂ gas) or, if that comes first, where the other element's vacancies cost nothing. Each method has its own limits, which are named as in r²SCAN. These are outer bounds, which ignore antisites, the host's other compounds and any that the guest would form. A relaxation volume is by how much the defect would swell the crystal at a fixed shape (which the bulk modulus also assumes), from the cell's pressure. The strain energy is roughly what that swelling would take off the solution energy, and hasn't been taken off. A route's highest saddle includes the making of any vacancy, and so is its activation energy in equilibrium, along its easiest direction. Routes and sites that aren't listed aren't compared, and may be lower.", "known_errors": "These solution energies haven't been checked against measurements. Interstitials' barriers in compounds haven't been checked against measurements. In compounds, activation energies were on average 51% off the measured ones, and 9 of 10 were too high. That misses our mark for the values. In tests, a final mesh 1.6 times as dense moved 9 solution energies by 0.03 eV on average (0.9% of their size, and 0.06 eV at most). Cells of twice the size moved 15 solution energies by 0.05 eV on average (1.4% of their size, and 0.19 eV at most). VASP in our DFT code's place moved 9 solution energies by 0.01 eV on average (0.3% of their size, and 0.03 eV at most).", "doubts": ["Some of these results are doubtful; see the notes after them."], "host": {"name": "ε-TaN", "structure": "the hexagonal ε phase", "space_group": "P-62m (189)", "r²SCAN lattice constants, Å": [5.201, 5.201, 2.909], "r²SCAN bulk modulus, GPa": 324, "supercell": "270 sites, at least 14.55 Å from their images", "formation energy, eV per atom": {"r²SCAN": -1.35, "PBEsol": -1.34, "RPBE": -0.98, "optB86b-vdW": -1.34}, "r²SCAN mean Bader charges, e": {"Ta": 1.72, "N": -1.72}, "r²SCAN chemical potentials, in eV from the pure elements'": {"Ta-rich": {"Ta": 0.0, "N": -2.7}, "N-rich": {"Ta": -2.7, "N": 0.0}}}, "sites": {"on the Ta site": {"solution energy, eV": {"against pure Ta": {"r²SCAN": 3.88, "PBEsol": 3.63, "RPBE": 3.45, "optB86b-vdW": 3.65}, "Ta-rich": {"r²SCAN": 3.88, "PBEsol": 3.63, "RPBE": 3.45, "optB86b-vdW": 3.65}, "N-rich": {"r²SCAN": 1.18, "PBEsol": 0.94, "RPBE": 1.48, "optB86b-vdW": 0.96}}, "agreement": "r²SCAN, PBEsol, RPBE and optB86b-vdW put its value against pure Ta from 3.45 to 3.88 eV, a spread of 11% of r²SCAN's value.", "in r²SCAN": {"guest's nearest atoms' distances, Å": {"N": [2.01, 2.01]}, "guest's Bader charge, e": -0.08, "guest's Bader volume, Å³": 16.5, "guest's moment, μB": 0.0, "relaxation volume, Å³": 1.5, "those distances in the perfect crystal, Å": {"N": [2.04, 2.04, 2.04]}, "guest's distance from the site, Å": 0.51, "largest move of a host atom, Å": 0.17, "strain energy of the fixed cell, eV": 0.0, "atoms around the guest (x y z from it, Å)": "N -0.56 -1.93 0.00; N -0.55 1.93 0.00; N 2.65 0.00 0.00; N -2.71 0.00 0.00; Ta -2.09 -1.51 1.44; Ta -2.09 1.51 1.44; Ta -2.09 -1.51 -1.45; Ta -2.09 1.51 -1.45; Ta 0.51 0.00 2.92; Ta 0.51 0.00 -2.92; Ta 0.52 -3.03 1.45; Ta 0.52 3.03 1.45; Ta 0.52 -3.03 -1.46; Ta 0.52 3.03 -1.45; N -0.51 -1.77 2.89; N -0.51 1.77 2.89; N -0.51 -1.77 -2.89; N -0.51 1.77 -2.89; N 2.09 -2.73 0.00; N 2.09 2.74 0.00", "each Wyckoff site's energy over the lowest, with the quicker settings, eV": [["1a", 0.0], ["2d", 0.94]]}}, "on the N site": {"solution energy, eV": {"against pure N": {"r²SCAN": 8.23, "PBEsol": 7.93, "RPBE": 7.11, "optB86b-vdW": 7.9}, "Ta-rich": {"r²SCAN": 5.53, "PBEsol": 5.24, "RPBE": 5.15, "optB86b-vdW": 5.22}, "N-rich": {"r²SCAN": 8.23, "PBEsol": 7.93, "RPBE": 7.11, "optB86b-vdW": 7.9}}, "agreement": "r²SCAN, PBEsol, RPBE and optB86b-vdW put its value against pure N from 7.11 to 8.23 eV, a spread of 14% of r²SCAN's value.", "in r²SCAN": {"guest's nearest atoms' distances, Å": {"Ta": [2.26, 2.49, 2.49, 2.49, 2.49], "N": [2.79, 2.79]}, "guest's Bader charge, e": -1.16, "guest's Bader volume, Å³": 17.2, "guest's moment, μB": 0.0, "relaxation volume, Å³": 14.8, "those distances in the perfect crystal, Å": {"Ta": [2.04, 2.16, 2.16, 2.16, 2.16]}, "guest's distance from the site, Å": 0.5, "largest move of a host atom, Å": 0.72, "strain energy of the fixed cell, eV": 0.07, "atoms around the guest (x y z from it, Å)": "Ta 1.13 -1.96 0.00; Ta -1.97 0.18 1.51; Ta -1.97 0.18 -1.51; Ta 0.83 1.80 -1.51; Ta 0.83 1.80 1.51; N 2.39 1.45 0.00; N -2.45 -1.34 0.00; N -0.27 0.47 -2.93; N -0.27 0.47 2.93; N 0.24 3.21 0.00; N -2.90 1.40 0.00; Ta 0.76 -1.32 -2.87; Ta 0.76 -1.32 2.87; N 3.05 -1.38 0.00; N -0.33 -3.33 0.00"}}, "added, as an interstitial": {"solution energy, eV": {"r²SCAN": 7.85, "PBEsol": 7.57, "RPBE": 7.35, "optB86b-vdW": 7.48}, "agreement": "r²SCAN, PBEsol, RPBE and optB86b-vdW put it from 7.35 to 7.85 eV, a spread of 6% of r²SCAN's value.", "in r²SCAN": {"form": "The guest is on a site of N, 0.45 Å from its centre. An atom of N (2.1 Å from the guest) lies off the sites, 2.05 Å from an atom of Ta.", "guest's nearest atoms' distances, Å": {"N": [2.13, 2.7], "Ta": [2.32, 2.39, 2.47, 2.51, 2.53]}, "guest's Bader charge, e": -0.92, "guest's Bader volume, Å³": 16.0, "guest's moment, μB": 0.0, "relaxation volume, Å³": 20.0, "atoms around the guest (x y z from it, Å)": "N 1.52 -0.32 -1.46; Ta 1.29 -1.91 -0.19; Ta -1.92 0.18 1.41; Ta 0.97 1.79 1.40; Ta -1.88 0.16 -1.66; Ta 0.93 1.71 -1.62; N -2.33 -1.36 -0.15; N -0.15 0.46 2.81; N 2.54 1.46 -0.08; N -0.21 0.42 -3.10; N -2.81 1.38 -0.14; Ta 0.90 -1.33 2.72; N 0.37 3.18 -0.13; N -0.17 -3.30 -0.14; Ta 0.87 -1.38 -3.09", "strain energy of the fixed cell, eV": 0.13}}}, "compared": {"Ta-rich": {"lowest of these sites": {"r²SCAN": "Ta site", "PBEsol": "Ta site", "RPBE": "Ta site", "optB86b-vdW": "Ta site"}, "each route's highest saddle over the guest on its lowest site, eV": {"as an interstitial": {"r²SCAN": 7.14, "PBEsol": 6.89, "RPBE": 6.89, "optB86b-vdW": 6.84}, "by Ta vacancies": {"r²SCAN": 6.42, "PBEsol": 6.78, "RPBE": 5.63, "optB86b-vdW": 6.51}}, "lowest of these routes": {"r²SCAN": "by Ta vacancies", "PBEsol": "by Ta vacancies", "RPBE": "by Ta vacancies", "optB86b-vdW": "by Ta vacancies"}}, "N-rich": {"lowest of these sites": {"r²SCAN": "Ta site", "PBEsol": "Ta site", "RPBE": "Ta site", "optB86b-vdW": "Ta site"}, "each route's highest saddle over the guest on its lowest site, or in a pair with a vacancy where that lies lower, eV": {"as an interstitial": {"r²SCAN": 9.87, "PBEsol": 9.58, "RPBE": 8.86, "optB86b-vdW": 9.53}, "by Ta vacancies": {"r²SCAN": 3.75, "PBEsol": 4.09, "RPBE": 3.67, "optB86b-vdW": 3.83}}, "such a pair's depth under the lowest site, with its vacancy paid for and with no clusters, eV": {"on Ta sites": {"r²SCAN": 0.03, "PBEsol": -0.12, "RPBE": -0.27, "optB86b-vdW": -0.04}}, "lowest of these routes": {"r²SCAN": "by Ta vacancies", "PBEsol": "by Ta vacancies", "RPBE": "by Ta vacancies", "optB86b-vdW": "by Ta vacancies"}}}, "notes_on_the_results": {"doubts": ["The route as an interstitial has doubts, which its own record lists.", "The route by Ta vacancies has doubts, which its own record lists."]}, "run_times": ["r²SCAN relaxation of the perfect supercell, in our DFT code (270 atoms): 568 s on 16 vCPUs (AMD EPYC).", "r²SCAN single points at the full cutoff, on the fine mesh with a search for lower electronic states, and on the coarse mesh, in our DFT code (270 atoms): 63 s on one H200.", "single points in PBEsol, RPBE, optB86b-vdW, in our DFT code (270 atoms): 1,193 s on 8 vCPUs (AMD EPYC).", "relaxations of a reference crystal or molecule in each functional, in our DFT code, 8 runs (1 to 6 atoms): 5 to 84 s each on 8 vCPUs (AMD EPYC, Intel Xeon).", "a search for single sites' forms with the learned potential PET-OMat-S 1.0, which only proposes structures, 2 runs (270 atoms): 196 to 714 s each on 4 vCPUs (AMD EPYC).", "r²SCAN relaxations of one site, in our DFT code, 2 runs (270 atoms): 700 to 2,210 s each on 8 vCPUs (AMD EPYC, Intel Xeon).", "r²SCAN single points at the full cutoff, on the fine mesh with a search for lower electronic states, and on the coarse mesh, in our DFT code, 7 runs (270 to 271 atoms): 76 to 96 s each on one H100.", "single points in PBEsol, RPBE, optB86b-vdW, in our DFT code, 3 runs (270 to 271 atoms): 21 to 99 s each on one H100.", "a search for forms and paths with the learned potential PET-OMat-S 1.0, which only proposes structures, 2 runs (271 atoms): 3,696 to 4,734 s each on 8 vCPUs (AMD EPYC, Intel Xeon).", "a stretch of the search for the lowest path, which is many r²SCAN relaxations and elastic bands, in our DFT code (271 atoms): 2,334 s on one H100."]}